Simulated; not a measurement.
{"formula": "HfAl2Ge", "space_group": "I4/mmm", "property": "relaxed structure and formation energy", "method": {"name": "r²SCAN", "program": "dft", "known_error": "On alloys and other crystals with few anions or none in our tests, it missed measured formation enthalpies by 0.05 eV per atom and volumes by 1.5% on average. Its competing phases and elements may have used any of our builds. Put on one zero, their energies agreed within 0.13 meV per atom in nine of ten, but about one magnetic run in fifty ended in another state."}, "notes": ["A learned potential took the relaxation's first steps, and DFT finished it. No distortion of lower symmetry was looked for, except any that an order of spins or orbitals brings, so the crystal may be unstable against one.", "The values with spin–orbit coupling rest on a further run, with no atom moved. All the others leave it out.", "The hull is built from a list of measured and predicted phases of these elements, in the same method. Most of those were relaxed by a learned potential and then loosely by DFT, which in a few left the potential's cell as it was.", "In our tests the cohesive energies of 22 transition metals missed by 0.4 eV per atom on average, and a compound carries its elements' errors in proportion.", "The states at the Fermi level are averaged over about 0.1 eV.", "The formation energy is relative to hcp Hf, fcc Al and diamond Ge.", "Our list of phases has no other structure of this formula, so none was compared."], "values": {"formation_energy_eV_per_atom": -0.384, "energy_above_hull_meV_per_atom": 33, "cohesive_energy_eV_per_atom": 4.74, "band_gap_eV": 0.0, "states_at_fermi_level_per_eV_per_atom": 0.36, "unenhanced_sommerfeld_coefficient_mJ_per_K2_per_mol_of_atoms": 0.84, "density_g_per_cm3": 7.5, "volume_Å3_per_atom": 16.89, "magnetic_order": "none", "formation_energy_with_spin_orbit_eV_per_atom": -0.383, "band_gap_with_spin_orbit_eV": 0.0, "states_at_fermi_level_with_spin_orbit_per_eV_per_atom": 0.35, "dimensions_of_bonding": 3, "is_polar": false, "nearest_neighbours_Å": {"Al–Al": 2.73, "Hf–Ge": 2.73}, "neighbours": {"Hf": "4 Ge at 2.73 Å and 8 Al at 2.98 Å [cuboctahedron]", "Al": "4 Al at 2.73 Å, 4 Hf at 2.98 Å and 4 Ge at 2.98 Å [cuboctahedron]", "Ge": "4 Hf at 2.73 Å and 8 Al at 2.98 Å [cuboctahedron]"}, "shortest_distances_of_other_pairs_Å": {"Hf–Hf": 3.86, "Ge–Ge": 3.86}, "lowest_mixture_of_other_formulas": [{"formula": "HfAl3", "space_group": "I4/mmm", "share_of_atoms": 0.625, "formation_energy_eV_per_atom": -0.439, "structure_is_from": "the Materials Project"}, {"formula": "Hf3AlGe5", "space_group": "Amm2", "share_of_atoms": 0.281, "formation_energy_eV_per_atom": -0.508, "structure_is_from": "the Materials Project"}, {"formula": "Ge", "share_of_atoms": 0.094}], "energy_above_that_mixture_meV_per_atom": 33}, "structure": {"cell": {"a": 3.862, "c": 9.057}, "sites": [["Hf", "2a", 0, 0, 0], ["Al", "4d", 0, 0.5, 0.25], ["Ge", "2b", 0, 0, 0.5]], "relaxed_in": "r²SCAN", "before_relaxation": {"source": "a calculated one from the Alexandria database", "space_group": "I4/mmm", "cell": {"a": 3.887, "c": 9.127}, "sites": [["Hf", "2a", 0, 0, 0], ["Al", "4d", 0, 0.5, 0.25], ["Ge", "2b", 0, 0, 0.5]]}}, "notes_on_the_results": {"notes": ["The relaxed crystal is itself among the listed phases, one from Alexandria.", "No lower state came from starting with parallel or opposed spins."]}, "run_times": {"relaxation_and_ground_state": ["The learned potential PET-MAD, first guess at the structure, which DFT may not use (4 atoms): 12 s on 4 vCPUs (AMD EPYC).", "r²SCAN single point, 7 runs: from 5 s (4 atoms, 512 k-points, light settings) to 14 s (8 atoms, 256 k-points, spin-polarised, light settings) on 4 vCPUs (AMD EPYC), summing to 65 s.", "r²SCAN relaxation (4 atoms, 576 k-points, 4 steps): 8 s on 4 vCPUs (AMD EPYC).", "r²SCAN relaxation (4 atoms, 3,200 k-points, 5 steps): 8 s on 16 vCPUs (AMD EPYC).", "r²SCAN single point with band energies (4 atoms, 600 k-points, bands at 278 k-points): 10 s on 4 vCPUs (AMD EPYC).", "r²SCAN single point with density of states (4 atoms, 2,025 k-points): 12 s on 4 vCPUs (AMD EPYC).", "r²SCAN+SOC single point with density of states (4 atoms, 2,025 k-points): 12 s on 16 vCPUs (AMD EPYC).", "Together these used 12 vCPU-minutes."]}}